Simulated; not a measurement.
{"formula": "CaPu(BO3)2", "space_group": "R-3", "property": "effective masses", "method": {"name": "r²SCAN without spin–orbit coupling or phonons, as the bare bands' conductivity masses, averaged over each edge's carriers at 300 K", "program": "The DFT code and BoltzTraP2 26.3.1"}, "notes": ["A carrier's mass is the harmonic mean over directions.", "The distance to the next band is the least at one k-point, among the states within 0.1 eV of the edge.", "A density-of-states mass is that of one band with both spins which would hold as many carriers.", "The moments are held in their order, which a real crystal may have lost at 300 K. Another order, even of nearly the same energy, can halve or double a heavy mass.", "Values are capped at 50 mₑ. A heavier mass is only rough, and the interpolation's noise can make it far too light.", "In reality an actinide's 5f bands are much changed by spin–orbit coupling and by correlation, which are left out, so the figures for any edge that is made of them are only a rough guide.", "Coordinates of k are in the reciprocal axes of the conventional cell.", "The remaining notes are on the crystal's structure and ground state.", "A partly filled 5f shell has several states in r²SCAN, and a calculation can end in one that is up to 0.1 eV per atom above the lowest, with another gap and another ranking of the magnetic orders.", "r²SCAN puts the filled 5f levels of plutonium too high and the empty ones too low, so the real gap may be much wider than r²SCAN's, as it was by 1.5 to 2 eV in our tests of three dioxides.", "r²SCAN can choose the wrong magnetic order, or give one to a crystal that really has none."], "caution": "Some of these results are doubtful; see the notes after them.", "structure": {"cell": {"a": 4.986, "c": 17.04}, "sites": [["Ca", "3a", 0, 0, 0], ["Pu", "3b", 0, 0, 0.5], ["B", "6c", 0, 0, 0.2482], ["O", "18f", 0.0123, 0.2821, 0.2478]], "relaxed_in": "r²SCAN", "starting_structure": "a calculated one from the Alexandria database"}, "values": {"electron_mass_mₑ": "over 50", "electron_masses_by_direction_mₑ": {"in the ab plane": 45, "along c": "over 50"}, "electron_density_of_states_mass_mₑ": 17, "effective_density_of_conduction_states_at_300_K_per_cm3": 1.8e+21, "conduction_bottom_at": "Γ", "distance_to_the_next_conduction_band_of_its_spin_eV": 0.49, "distance_to_the_conduction_bottom_of_the_other_spin_eV": 1.0, "hole_mass_mₑ": 9.7, "hole_masses_by_direction_mₑ": {"in the ab plane": 6.6, "along c": "over 50"}, "hole_density_of_states_mass_mₑ": 14, "effective_density_of_valence_states_at_300_K_per_cm3": 1.3e+21, "valence_top_at": "near k = (0.32, 0.34, 0.66)", "distance_to_the_next_valence_band_of_its_spin_eV": 0.27, "distance_to_the_valence_top_of_the_other_spin_eV": 1.2}, "ground_state": {"method": "r²SCAN", "program": "dft", "energy_above_hull_meV_per_atom": 52, "magnetic_order": "ferromagnetic", "kind_of_order_is_decided_in_this_method": false}, "notes_on_the_results": {"notes": ["Electrons, whose edge lies at Γ: 44.7 mₑ in the ab plane and 700 along c, with a harmonic mean of 65. Their density-of-states mass, that of one band with both spins which would hold as many carriers as all their valleys do, is 17.5 mₑ. At the edge's own wavevector, the next band of its spin lies 0.66 eV higher. Among the states within 0.1 eV of the edge, that vertical distance falls to about 0.49 eV. The other spin's edge lies about 1.00 eV higher.", "The valence band comes within 0.02 eV of its top at a point near k = (0.33, 0.37, 0.07) too.", "Holes, whose edge lies at a point near k = (0.32, 0.34, 0.66): 6.63 mₑ in the ab plane and 140 along c, with a harmonic mean of 9.71. Their band comes within 0.02 eV of that edge at a point near k = (0.33, 0.37, 0.07). Their density-of-states mass, that of one band with both spins which would hold as many carriers as all their valleys do, is 13.9 mₑ. At the edge's own wavevector, the next band of its spin lies 0.46 eV lower. Among the states within 0.1 eV of the edge, that vertical distance falls to about 0.27 eV. The other spin's edge lies about 1.20 eV lower.", "HSE06 puts the valence top at Γ, so the holes' masses may differ from these.", "The gap of these bands, 1.28 eV, is well under HSE06's, 3.27, so their edges may be other states than the real ones, or have other shapes.", "The remaining notes are on the crystal's structure and ground state.", "The ground state's moments on plutonium are the spins alone, without the orbital moments that spin–orbit coupling brings. The real moments on plutonium, and their order, may be quite different, or they may vanish.", "The magnetic order is undecided, since the lowest states are too close to rank with confidence."], "on_the_method": {"known_error": "We have no test on magnets or on bands as narrow as its electrons' and holes', whose masses depend strongly on the functional, and whose real carriers often hop as small polarons."}}, "run_times": {"this_property": ["r²SCAN single point with band energies, 5 runs (10 atoms, 400 k-points, spin-polarised): from 14 s (bands at 1 k-point) to 34 s (bands at 320 k-points) on 16 vCPUs (Intel Xeon), summing to 2.0 min.", "BoltzTraP2, band interpolation and Boltzmann transport (10 atoms, 4 bands, 348 irreducible k-points): 7 s on 4 vCPUs (AMD EPYC).", "Together these used 32 vCPU-minutes."]}}